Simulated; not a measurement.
{"formula": "TbB4", "space_group": "P4/mbm", "property": "relaxed structure and ground state", "method": {"name": "rev-vdW-DF2", "program": "VASP 6.6.1", "in_general": "The crystal is relaxed with density functional theory in VASP, a plane-wave PAW code, using rev-vdW-DF2, a nonlocal van der Waals functional, with spin. DFT starts from a learned potential's guess (PET-MAD or PET-OMat) where that lies near the starting structure, and from the starting structure too where the guess goes far. A few collinear magnetic orders are tried wherever a moment survives, and the relaxation keeps the starting symmetry unless such an order lowers it. All this is at 0 K, for perfectly ordered crystals, without zero-point energy, spin–orbit coupling or a Hubbard U. VASP gives the energies, forces and stresses, and our own optimiser moves the atoms and the cell, with the stress corrected for the finite cutoff.", "caveats": ["Holding 4f in the core can leave false steps in formation energy against La and Lu, which keep it in the valence. We haven't measured them in rev-vdW-DF2. A frozen 4f shell overstates the lanthanides' contraction. In our r²SCAN tests against measured cells, insulators' volumes were typically 2% too large with Pr or Nd and 1 to 2% too small with Dy to Tm, against 0.5% too large with Y, La or Lu.", "Our PAW files hold the 4f electrons of Tb in the core, as those of a trivalent ion, so its 4f moments and levels are left out unless a method treats that shell by name."]}, "notes": ["Tb is calculated as trivalent, with its 4f electrons held in the core, so their moment and levels are left out.", "Holding 4f in the core can leave false steps in formation energy against La and Lu, which keep it in the valence. We haven't measured them in rev-vdW-DF2. A frozen 4f shell overstates the lanthanides' contraction. In our r²SCAN tests against measured cells, insulators' volumes were typically 2% too large with Pr or Nd and 1 to 2% too small with Dy to Tm, against 0.5% too large with Y, La or Lu."], "structure": {"cell": {"a": 7.095, "c": 4.017}, "sites": [["Tb", "4g", 0.1825, 0.6825, 0], ["B", "4e", 0, 0, 0.203], ["B", "4h", 0.4129, 0.9129, 0.5], ["B", "8j", 0.0387, 0.1763, 0.5]], "relaxed_in": "rev-vdW-DF2", "starting_structure": "a measured one from the Crystallography Open Database", "before_relaxation": {"space_group": "P4/mbm", "cell": {"a": 7.12, "c": 4.031}, "sites": [["Tb", "4g", 0.183, 0.683, 0], ["B", "4e", 0, 0, 0.207], ["B", "4h", 0.418, 0.918, 0.5], ["B", "8j", 0.044, 0.176, 0.5]]}}, "values": {"volume_Å3_per_atom": 10.11, "density_g_per_cm3": 6.64, "formation_energy_eV_per_atom": -0.63, "band_gap_eV": 0.0, "magnetic_order_without_4f_moments": "none"}, "measured": ["Measured at an unlisted temperature: a = 7.120 Å and c = 4.031 Å (Elf et al., Solid State Communications, 1981; COD 1511519). The relaxed volume is 1.1% smaller. In the measured cell, the relaxed fractional coordinates put every atom within 0.06 Å of its measured place."], "notes_on_the_results": {"notes": ["Relaxed TbB₄: space group P4/mbm, 20 atoms in the primitive cell, 10.11 Å³ per atom, 6.64 g/cm³", "Neighbours: Tb has 18 B at 2.72 to 3.06 Å and 5 Tb (1 at 3.66 and 4 at 3.67 Å). B1 has 5 B (1 at 1.63 and 4 at 1.75 Å) and 4 Tb at 2.72 Å. B2 has 3 B (2 at 1.71 and 1 at 1.75 Å) and 6 Tb (4 at 2.85 and 2 at 3.06 Å). B3 has 5 B (1 at 1.71, 2 at 1.75 and 2 at 1.81 Å) and 4 Tb (2 at 2.74 and 2 at 2.82 Å).", "Formation energy: −0.630 eV per atom, from hcp Tb (space group P6_3/mmc) and α-rhombohedral B (space group R-3m).", "Magnetism: no moments survive from a start with parallel spins. Tb's 4f moment is left out, since its 4f electrons are held in the core.", "Band gap (rev-vdW-DF2): none, so it is a metal. Its electrons could fill whole bands, but these overlap the next by at least 0.84 eV. The density of states at the Fermi level, averaged over about 0.1 eV, is 0.10 per eV per atom."]}, "run_times": {"this_calculation": ["VASP, rev-vdW-DF2 single point, 2 runs (20 atoms): 23 s (24 k-points, spin-polarised, light settings) and 60 s (216 k-points) on 32 vCPUs (AMD EPYC).", "The learned potential PET-OMat, finite-difference Hessian to precondition DFT's relaxation, 2 runs (20 atoms): 13 to 14 s each on 4 vCPUs (AMD EPYC).", "VASP, rev-vdW-DF2 relaxation, 2 runs (20 atoms, 3 steps): 1.7 min (216 k-points) and 1.7 min (90 k-points) on 32 vCPUs.", "VASP, rev-vdW-DF2 single point with band energies (20 atoms, 216 k-points, bands at 69 k-points): 71 s on 32 vCPUs (Intel Xeon).", "Together these used 3.2 vCPU-hours."]}}